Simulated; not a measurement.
{"formula": "Sc3GaO6", "space_group": "R-3", "property": "Raman spectrum", "method": {"name": "harmonic modes at Γ, from force constants, Born charges and Raman tensors by perturbation theory in r²SCAN, with Placzek's formula for a powder's areas at 532 nm and 300 K, off resonance", "program": "The DFT code, with our own scripts for the modes, their symmetries and their areas", "known_error": "In our tests on 40 insulators, half of 110 measured Raman lines were met within 1.4%, and nine in ten within 7%; the line of largest area was the one that is measured strongest in 8 of 10 crystals (whose spectra we took from memory), and no efficiency was set against a measured one."}, "notes": ["Strongest means of largest area. Widths aren't calculated, and a narrow line may stand taller.", "Only a few kinds of bond are examined in naming a mode's motion, so it may also stretch others.", "The remaining notes are on the crystal's structure and ground state.", "The gap in r²SCAN is typically 20 to 30% too narrow, by our tests."], "caution": "Some of these results are doubtful; see the notes after them.", "values": {"lines_allowed_by_symmetry": 18, "strongest_line_cm-1": 345, "strongest_line_percent_of_area": 16, "strongest_line_efficiency_1e-9_per_cm_per_sr": 68, "total_efficiency_1e-9_per_cm_per_sr": 430, "lines": [{"frequency_cm-1": 220, "symmetry": "Ag", "area_percent_of_strongest": 20, "kinetic_energy_and_motion": "Sc 93%"}, {"frequency_cm-1": 238, "symmetry": "Eg", "area_percent_of_strongest": 17, "kinetic_energy_and_motion": "Sc 83%, O 17%"}, {"frequency_cm-1": 257, "symmetry": "Ag", "area_percent_of_strongest": 40, "kinetic_energy_and_motion": "Sc 95%"}, {"frequency_cm-1": 265, "symmetry": "Eg", "area_percent_of_strongest": 82, "kinetic_energy_and_motion": "O 71%, Sc 29%"}, {"frequency_cm-1": 303, "symmetry": "Eg", "area_percent_of_strongest": 22, "kinetic_energy_and_motion": "Sc 54%, O 46%"}, {"frequency_cm-1": 319, "symmetry": "Ag", "area_percent_of_strongest": 16, "kinetic_energy_and_motion": "O 71%, Sc 29%; stretches Sc–O"}, {"frequency_cm-1": 339, "symmetry": "Ag", "area_percent_of_strongest": 8, "kinetic_energy_and_motion": "Sc 50%, O 50%"}, {"frequency_cm-1": 345, "symmetry": "Eg", "area_percent_of_strongest": 100, "kinetic_energy_and_motion": "O 69%, Sc 31%"}, {"frequency_cm-1": 392, "symmetry": "Eg", "area_percent_of_strongest": 36, "kinetic_energy_and_motion": "Sc 72%, O 28%"}, {"frequency_cm-1": 405, "symmetry": "Eg", "area_percent_of_strongest": 24, "kinetic_energy_and_motion": "O 80%, Sc 20%; stretches Sc–O"}, {"frequency_cm-1": 408, "symmetry": "Ag", "area_percent_of_strongest": 66, "kinetic_energy_and_motion": "O 89%; stretches Sc–O"}, {"frequency_cm-1": 441, "symmetry": "Ag", "area_percent_of_strongest": 12, "kinetic_energy_and_motion": "O 86%"}, {"frequency_cm-1": 447, "symmetry": "Ag", "area_percent_of_strongest": 21, "kinetic_energy_and_motion": "O 98%; stretches Sc–O"}, {"frequency_cm-1": 482, "symmetry": "Eg", "area_percent_of_strongest": 89, "kinetic_energy_and_motion": "O 96%; stretches Sc–O"}, {"frequency_cm-1": 534, "symmetry": "Eg", "area_percent_of_strongest": 53, "kinetic_energy_and_motion": "O 98%; stretches Sc–O"}, {"frequency_cm-1": 624, "symmetry": "Eg", "area_percent_of_strongest": 8, "kinetic_energy_and_motion": "O 95%; stretches Sc–O"}, {"frequency_cm-1": 663, "symmetry": "Ag", "area_percent_of_strongest": 8, "kinetic_energy_and_motion": "O 96%"}, {"frequency_cm-1": 693, "symmetry": "Ag", "area_percent_of_strongest": 1, "kinetic_energy_and_motion": "O 97%; stretches Ga–O and Sc–O"}], "optical_modes_by_where_symmetry_allows_them": {"Raman": "9Ag + 9Eg", "infrared": "10Au + 10Eu"}, "mean_electronic_permittivity": 4.18}, "structure": {"cell": {"a": 8.773, "c": 10.228}, "sites": [["Sc", "18f", 0.0421, 0.2673, 0.2057], ["Ga", "3a", 0, 0, 0], ["Ga", "3b", 0, 0, 0.5], ["O", "18f", 0.0253, 0.2077, 0.4006], ["O", "18f", 0.0272, 0.1867, 0.8791]], "relaxed_in": "r²SCAN", "starting_structure": "a calculated one from the Alexandria database"}, "ground_state": {"method": "r²SCAN", "program": "dft", "energy_above_hull_meV_per_atom": 11, "magnetic_order": "none"}, "notes_on_the_results": {"notes": ["The line at 482 cm⁻¹ is 89% as strong as the strongest, so a small error could make them change places.", "For the three strongest lines, the sites with at least 15% of the kinetic energy are: O1 (38%), Sc (31%) and O2 (31%) in the Eg line at 345 cm⁻¹; O2 (67%) and O1 (30%) in the Eg line at 482 cm⁻¹; O2 (60%) and Sc (29%) in the Eg line at 265 cm⁻¹. An element's sites are numbered in the structure's order.", "A separate calculation of its harmonic spectrum, by frozen waves, found no imaginary mode at its own wavevectors.", "The remaining notes are on the crystal's structure and ground state.", "Learned potentials relaxed some other structures of this formula and put them higher, and DFT didn't calculate them, so one may still be lower."]}, "run_times": {"this_property": ["r²SCAN DFPT Γ-point phonons, permittivity and Born charges with their ground state (20 atoms, 54 k-points, further k-points of its own for the field's response): 75 s on 4 vCPUs (AMD EPYC 9R45).", "r²SCAN DFPT Raman tensors and χ⁽²⁾ with their ground state (20 atoms, 3×3×3 k-mesh, further k-points of its own for the field's response): 48 s on 16 vCPUs (Intel Xeon).", "Together these used 18 vCPU-minutes."]}}